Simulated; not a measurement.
{"formula": "Y5Cu2Zn", "space_group": "I4/mcm", "property": "magnetic ground state among collinear orders", "method": {"name": "r²SCAN", "program": "dft", "known_error": "On metals with no moment on V to Ni or in an f shell in our tests, it told rightly whether a magnet has a net moment or is an antiferromagnet in 4 of 7, gave moments to 7 of 18 that have no magnetic order, and made weak magnets' moments several times too large. Its competing phases and elements may have used any of our builds. Put on one zero, their energies agreed within 0.13 meV per atom in nine of ten, but about one magnetic run in fifty ended in another state."}, "notes": ["The moments are spins alone, and a site's is that within a sphere whose radius is about 0.4 of its atom's shortest bond.", "A label such as Y2 counts that element's sites, in the structure's order.", "The polarisation is averaged over about 0.1 eV."], "caution": "Some of these results are doubtful; see the notes after them.", "values": {"magnetic_order": "ferromagnetic", "kind_of_order_is_decided_in_this_method": false, "net_moment_μB_per_formula_unit": 0.66, "magnetisation_T": 0.039, "site_moments_μB": {"Y2": 0.05, "Zn": 0.04}, "spin_polarisation_at_fermi_level_percent": 7, "list_of_orders": [{"order": "parallel spins", "energy_meV_per_magnetic_atom": 0}, {"order": "no moments", "energy_meV_per_magnetic_atom": 3.6}]}, "structure": {"cell": {"a": 7.843, "c": 12.75}, "sites": [["Y", "4c", 0, 0, 0], ["Y", "16l", 0.1606, 0.6606, 0.1427], ["Cu", "8h", 0.3746, 0.8746, 0], ["Zn", "4a", 0, 0, 0.25]], "relaxed_in": "r²SCAN", "starting_structure": "a calculated one from the Alexandria database"}, "ground_state": {"method": "r²SCAN", "program": "dft", "energy_above_hull_meV_per_atom": 49}, "notes_on_the_results": {"notes": ["By their coarse meshes of k-points, the list's energies can be several meV off.", "The magnetic order is undecided, since the lowest states are too close to rank with confidence. One of them has no moments, and the values are for another. DFT often gives a metal weak moments that the real one lacks, so this one's may not be real.", "No state is clearly lower than this one, of those found from seven collinear starts. The list's distances and energies, per magnetic atom, are from rougher runs with fewer k-points, on the structure relaxed from parallel spins. With the two compared states relaxed and with the full k-points, the best other state lies 3.3 meV per magnetic atom higher. One rougher run, whose opposed spins are slight within the atomic spheres, ended 0.3 meV per magnetic atom below parallel spins, and isn't counted among the other states. The atoms that count as magnetic here are 4/5 of the Y and all of the Zn."]}}